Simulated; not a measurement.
{"formula": "Rb5Ce2F12", "space_group": "C2/m", "property": "Bader charges", "method": {"name": "r²SCAN+U (U = 1 eV on Ce), with Bader's analysis of the density", "program": "our DFT code", "known_error": "In our tests on over 100 crystals, our DFT code's and VASP's mean charges of an element differed by 0.01 e in the median, and by about 0.3 e at most, in perchlorates, where our DFT code's match a calculation with all the electrons."}, "notes": ["A Bader charge is not an oxidation state: in a salt it's usually smaller, and in an alloy it also counts how the atoms share the space.", "Our own script averages the atoms' charges, and gives any maximum of the density on a bond between two like atoms of a non-metal or metalloid to those atoms.", "Electrons between the atoms, as in an electride, count as an atom's unless the density has a maximum there.", "The remaining notes are on the crystal's structure and ground state.", "r²SCAN+U can choose the wrong magnetic order, or give one to a crystal that really has none."], "caution": "The crystal's structure or ground state is in some doubt; see the notes after the results.", "structure": {"cell": {"a": 13.808, "b": 8.233, "c": 6.838, "beta": 98.36}, "sites": [["Rb", "2a", 0, 0, 0], ["Rb", "4i", 0.2418, 0, 0.489], ["Rb", "4i", 0.3618, 0, 0.9848], ["Ce", "4h", 0, 0.2516, 0.5], ["F", "4i", 0.067, 0, 0.6432], ["F", "4i", 0.4694, 0, 0.67], ["F", "8j", 0.1023, 0.2052, 0.2739], ["F", "8j", 0.1418, 0.3001, 0.7011]], "relaxed_in": "r²SCAN+U (U = 1 eV on Ce)", "starting_structure": "a calculated one from the Alexandria database"}, "values": {"mean_charges_e": {"Rb": 0.91, "Ce": 2.54, "F": -0.8}, "mean_basin_volumes_Å3": {"Rb": 26.5, "Ce": 15.4, "F": 16.4}}, "ground_state": {"method": "r²SCAN+U", "program": "our DFT code", "energy_above_hull_meV_per_atom": 25, "magnetic_order": "ferromagnetic", "kind_of_order_is_decided_in_this_method": false}, "notes_on_the_results": {"notes": ["The basins leave out 7% of the cell, where the density is under 0.001 electrons per bohr³.", "The remaining notes are on the crystal's structure and ground state.", "The magnetic order is undecided, since the lowest states are too close to rank with confidence.", "The crystal comes out as a metal with its U, which suits insulators: a U favours moments, and an order of charges or orbitals that would open a gap can be missed."]}, "run_times": {"this_property": ["Our DFT code, r²SCAN+U single point with Bader charges (19 atoms, 240 k-points, spin-polarised): 1.7 min on 16 vCPUs (Intel Xeon)."]}}